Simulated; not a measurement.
{"formula": "IrSbS", "space_group": "P2_13", "property": "dielectric response", "method": {"name": "r²SCAN perturbation theory, at 0 K", "program": "dft"}, "notes": ["The indices and the reflectance, at normal incidence, hold well below the gap and above the vibrations, and the polarisability is by Clausius and Mossotti's relation.", "Tensors have x along a and y in the plane of a and b, and a Born tensor is that of the atom at its site's listed position, with a row for each direction of the field.", "The listed frequencies are harmonic, at Γ and transverse, with each degenerate set given once. Stability away from Γ wasn't calculated.", "The static permittivity is for a cell that keeps its shape, so it leaves out any part from a piezoelectric strain.", "The values leave out spin–orbit coupling.", "The remaining notes are on the crystal's structure and ground state.", "The gap in r²SCAN is typically 20 to 30% too narrow, by our tests.", "With spin–orbit coupling a gap in r²SCAN is usually too narrow, so it needn't be nearer the real one than the gap without."], "caution": "Some of these results are doubtful; see the notes after them.", "values": {"static_permittivity": 18.8, "electronic_permittivity": 14.5, "ionic_permittivity": 4.24, "refractive_index": 3.81, "principal_refractive_indices": [3.813, 3.813, 3.813], "birefringence": 0.0, "reflectance_below_the_gap": 0.342, "electronic_polarisability_Å3_per_formula_unit": 10.9, "static_permittivity_tensor": [[18.8, 0, 0], [0, 18.8, 0], [0, 0, 18.8]], "electronic_permittivity_tensor": [[14.5, 0, 0], [0, 14.5, 0], [0, 0, 14.5]], "born_charges_e": [{"site": "Ir", "mean": -3.54, "tensor": [[-3.54, -0.76, -0.64], [-0.64, -3.54, -0.76], [-0.76, -0.64, -3.54]]}, {"site": "Sb", "mean": 3.61, "tensor": [[3.61, 0.06, 0.32], [0.32, 3.61, 0.06], [0.06, 0.32, 3.61]]}, {"site": "S", "mean": -0.07, "tensor": [[-0.07, 0.59, -0.1], [-0.1, -0.07, 0.59], [0.59, -0.1, -0.07]]}], "infrared_active_frequencies_cm-1": [112, 154, 169, 213, 226, 303, 317, 358], "permittivity_that_each_adds": [0.46, 0.14, 0.94, 1.76, 0.9, 0.0, 0.05, 0.0], "other_optical_frequencies_cm-1": [110, 118, 166, 208, 293, 340], "highest_polar_longitudinal_frequency_cm-1": 358}, "structure": {"cell": {"a": 6.073}, "sites": [["Ir", "4a", 0.0119, 0.0119, 0.0119], ["Sb", "4a", 0.3779, 0.3779, 0.3779], ["S", "4a", 0.6164, 0.6164, 0.6164]], "relaxed_in": "r²SCAN", "starting_structure": "a calculated one from the Materials Project"}, "ground_state": {"method": "r²SCAN", "program": "dft", "energy_above_hull_meV_per_atom": 0, "magnetic_order": "none"}, "notes_on_the_results": {"notes": ["The k-mesh may be coarse for the vibrations. It wasn't refined further, since a small error in their forces would change the static permittivity by under 4%.", "Of the 4.24 that the ions add to the mean permittivity, 1.76 comes from the vibration at 213 cm⁻¹ (kinetic energy 71% Sb and 27% Ir), 0.94 from that at 169 cm⁻¹ (77% Sb and 21% Ir) and 0.90 from that at 226 cm⁻¹ (71% Sb and 27% Ir). The lowest vibration that adds 0.1 or more is at 112 cm⁻¹ (67% Ir and 29% Sb), and adds 0.46. The polar vibrations' mean frequency, weighted by what each adds and taken over inverse squares, is 179 cm⁻¹.", "The lowest optical vibration's kinetic energy is 49% Ir and 46% Sb, and the highest one's 92% S."], "on_the_method": {"known_error": "In our tests against measurements, in r²SCAN, electronic permittivities over 5, in transition metals' compounds, were typically 16% too high (12 crystals), and static ones under 20 in those compounds were 13% off (10, mostly measured at room temperature)."}}, "run_times": {"this_property": ["r²SCAN DFPT Γ-point phonons, permittivity and Born charges with their ground state (12 atoms, 5×5×5 k-mesh, 5×5×5 k-mesh for the density and further k-points of its own for the field's response): 39 s on 16 vCPUs (AMD EPYC)."]}}